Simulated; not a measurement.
{"formula": "BaZn(CN2)2", "space_group": "Pbca", "property": "surface energy and band edges", "of": {"face": "(0 0 1)", "termination": "N, with C at 0.82 Å beneath it as cut"}, "method": {"name": "r²SCAN on a slab, with HSE06 for the band edges that are marked so", "program": "dft", "known_error": "In our tests on ten faces, ionisation energies were on average 0.4 eV off in HSE06 and 0.8 in r²SCAN, and up to 1.1 and 1.7 too low (MgO), and seven faces' affinities 0.3 and 0.4 eV off on average, and up to 0.9 and 1.2; the surface energy is untested."}, "notes": ["The band edges are the crystal's own, and leave out the face's states in the gap.", "The cut parts a slightly buckled plane of atoms, and a face that ends in the whole plane can have very different values.", "The cut breaks 9.8 Ba–N (2.87 to 2.90 Å) and 4.9 Zn–N (1.99 Å) bonds per nm², for the two new faces together.", "The slab is bare and stoichiometric. A learned potential (PET-OMat) chose its cut and starting positions, from which r²SCAN relaxed it, with its middle held. A reconstruction may have been missed.", "The remaining notes are on the crystal's structure and ground state.", "The gap in r²SCAN is typically 20 to 30% too narrow, by our tests."], "caution": "Some of these results are doubtful; see the notes after them.", "structure": {"cell": {"a": 6.882, "b": 11.915, "c": 11.934}, "sites": [["Ba", "8c", 0.0385, 0.1599, 0.1283], ["Zn", "8c", 0.2217, 0.5816, 0.8753], ["C", "8c", 0.0209, 0.1122, 0.4245], ["C", "8c", 0.0967, 0.6329, 0.6699], ["N", "8c", 0.0086, 0.5809, 0.5973], ["N", "8c", 0.0917, 0.6523, 0.0068], ["N", "8c", 0.132, 0.0763, 0.3519], ["N", "8c", 0.1861, 0.6841, 0.7428]], "relaxed_in": "r²SCAN", "starting_structure": "a measured one from the Crystallography Open Database", "slab": {"atoms": 128, "thickness_A": 23.9, "surface_cell": {"a": 6.88, "b": 11.92, "gamma": 90.0}}}, "values": {"surface_energy_J_per_m2": 0.81, "ionisation_energy_eV": 6.21, "electron_affinity_eV": 2.16, "ionisation_energy_hse06_eV": 6.74, "electron_affinity_hse06_eV": 1.76, "gap_at_face_eV": 3.12, "filled_surface_states_above_valence_top_eV": 0.61, "empty_surface_states_below_conduction_bottom_eV": 0.31, "tensile_surface_stress_averaged_over_directions_N_per_m": -0.9, "outer_atoms_move_out_from_slab_middle_A": {"N": -0.34}}, "ground_state": {"method": "r²SCAN", "program": "dft", "energy_above_hull_meV_per_atom": 0, "magnetic_order": "none"}, "notes_on_the_results": {"notes": ["Another cut of this face, which the learned potential puts about as low or lower, wasn't calculated to the end or failed a check."]}, "run_times": {"this_property": ["The learned potential PET-OMat, first guess at the structure, which DFT may not use (64 atoms): 15 s on 4 vCPUs (Intel Xeon).", "The learned potential PET-OMat, screening and relaxations of candidate slabs, 4 runs: from 4.2 min (at most 128 atoms, 1 face) to 24 min (at most 128 atoms, 9 faces) on 16 vCPUs (AMD EPYC), summing to 56 min.", "r²SCAN relaxation in a fixed cell, 9 runs (cell with vacuum): from 26 s (64 atoms, 6 k-points, 6 steps) to 2.5 min (192 atoms, 4 k-points, 6 steps) on 16 vCPUs (AMD EPYC), summing to 9.3 min.", "r²SCAN single point (128 atoms, 4 k-points, cell with vacuum): 4 s on one H100 GPU.", "r²SCAN single point, 12 runs: from 13 s (64 atoms, 6 k-points, cell with vacuum) to 1.8 min (192 atoms, 4 k-points, cell with vacuum) on 16 vCPUs (AMD EPYC), summing to 6.8 min.", "r²SCAN single point, 3 runs (64 atoms): from 39 s to 89 s (both of those: 18 k-points) on 4 vCPUs, summing to 3.1 min.", "r²SCAN single point with band energies, 6 runs: from 10 s (64 atoms, 8 k-points, bands at 1 k-point) to 5.0 min (192 atoms, 4 k-points, bands at 12 k-points, cell with vacuum) on 16 vCPUs (AMD EPYC), summing to 11 min.", "HSE06 single point with band energies (64 atoms, 8 k-points, bands at 2 k-points): 45 s on 32 vCPUs (AMD EPYC).", "HSE06 single point, 4 runs (4 k-points, cell with vacuum): from 77 s (64 atoms) to 5.8 min (128 atoms) on 16 vCPUs (AMD EPYC), summing to 9.9 min.", "Together these used 25 vCPU-hours and 4 s of an H100.", "These runs were for 5 cuts of its faces together."]}}